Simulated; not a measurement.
{"formula": "Ag3Po2Cl2", "space_group": "C2/m", "property": "relaxed structure and formation energy", "method": {"name": "r²SCAN+rVV10", "program": "dft", "known_error": "On compounds with a large volume per atom in our tests, it missed measured formation enthalpies by 0.06 eV per atom and volumes by 1.7% on average."}, "notes": ["The values with spin–orbit coupling rest on a further run, with no atom moved. All the others leave it out.", "The hull is built from a list of measured and predicted phases of these elements, in the same method. Most of those were relaxed by a learned potential and then loosely by DFT, which in a few left the potential's cell as it was.", "In our tests the cohesive energies of 22 transition metals missed by 0.4 eV per atom on average, and a compound carries its elements' errors in proportion.", "Without spin–orbit coupling, which lowers free atoms of Tl, Pb, Bi and Po, the cohesive energy is too high.", "The density takes Po's mass number as 209.", "The states at the Fermi level are averaged over about 0.1 eV.", "A label such as Ag1 counts that element's sites, in the structure's order.", "Our list of phases has no other structure of this formula, so none was compared.", "Nearly all the compounds of Po from which the hull is built are copies of like elements' compounds, so a missing competing phase is likelier than usual.", "Polonium has no stable isotope, so this crystal is radioactive."], "values": {"formation_energy_eV_per_atom": -0.323, "energy_above_hull_meV_per_atom": 69, "cohesive_energy_eV_per_atom": 2.75, "band_gap_eV": 0.0, "states_at_fermi_level_per_eV_per_atom": 0.44, "unenhanced_sommerfeld_coefficient_mJ_per_K2_per_mol_of_atoms": 1.03, "density_g_per_cm3": 7.59, "volume_Å3_per_atom": 25.4, "magnetic_order": "none", "formation_energy_with_spin_orbit_eV_per_atom": -0.318, "band_gap_with_spin_orbit_eV": 0.0, "states_at_fermi_level_with_spin_orbit_per_eV_per_atom": 0.32, "dimensions_of_bonding": 3, "is_polar": false, "nearest_neighbours_Å": {"Ag–Cl": 2.66, "Ag–Po": 2.89}, "neighbours": {"Ag1": "4 Cl at 2.70 Å, 2 Po at 3.11 Å and 2 Ag at 3.23 Å [AgCl₄ square, angles 83 to 97°]", "Ag2": "3 Cl (1 at 2.66 and 2 at 2.79 Å), 3 Po (2 at 2.89 and 1 at 3.17 Å) and 1 Ag at 3.23 Å", "Po": "4 Ag (2 at 2.89, 1 at 3.11 and 1 at 3.17 Å) and 1 Po at 2.99 Å", "Cl": "5 Ag (1 at 2.66, 2 at 2.70 and 2 at 2.79 Å) [distorted ClAg₅ square pyramid]"}, "lowest_mixture_of_other_formulas": [{"formula": "AgCl", "space_group": "Fm-3m", "share_of_atoms": 0.571, "formation_energy_eV_per_atom": -0.673, "structure_is_from": "the Materials Project"}, {"formula": "Po", "space_group": "P3_221", "share_of_atoms": 0.286, "formation_energy_eV_per_atom": -0.024, "lies_below_the_elements_reference": true, "structure_is_by_analogy": true}, {"formula": "Ag", "share_of_atoms": 0.143}], "energy_above_that_mixture_meV_per_atom": 69}, "structure": {"cell": {"a": 12.96, "b": 4.038, "c": 7.51, "beta": 115.22}, "sites": [["Ag", "2a", 0, 0, 0], ["Ag", "4i", 0.273, 0, 0.2558], ["Po", "4i", 0.1027, 0, 0.4577], ["Cl", "4i", 0.3599, 0, 0.9921]], "relaxed_in": "r²SCAN+rVV10", "before_relaxation": {"source": "a guess, made by putting other elements into another crystal's structure, with its cell estimated from like compounds, by learned potentials and a fit to DFT's volumes", "space_group": "C2/m", "cell": {"a": 14.537, "b": 3.738, "c": 7.408, "beta": 114.84}, "sites": [["Ag", "2a", 0, 0, 0], ["Ag", "4i", 0.2771, 0, 0.264], ["Po", "4i", 0.09, 0, 0.4426], ["Cl", "4i", 0.3519, 0, 0.9752]]}}, "notes_on_the_results": {"notes": ["DFT reaches this structure both by itself and after a learned potential has taken the relaxation's first steps. No distortion of lower symmetry was looked for, except any that an order of spins or orbitals brings, so the crystal may be unstable against one.", "Through its 4 Cl, Ag1 shares edges with 4 Ag, and corners with 8 Ag (Ag–Cl–Ag 119 to 141°). Through its 3 Cl, Ag2 shares edges with 3 Ag, and corners with 6 Ag (Ag–Cl–Ag 93 to 141°). That count leaves out Po.", "The formation energy is relative to fcc Ag, simple cubic Po and Cl₂ molecules.", "No lower state came from starting with parallel spins."]}, "run_times": {"relaxation_and_ground_state": ["The learned potential PET-MAD, first guess at the structure, which DFT may not use (7 atoms): 13 s on 4 vCPUs (Intel Xeon).", "r²SCAN+rVV10 single point, 3 runs (7 atoms): from 29 s (200 k-points, light settings) to 60 s (60 k-points, spin-polarised) on 4 vCPUs (Intel Xeon), summing to 2.5 min.", "r²SCAN+rVV10 single point, 3 runs (7 atoms): from 20 s to 25 s (both of those: 200 k-points, spin-polarised, light settings) on 16 vCPUs (Intel Xeon), summing to 68 s.", "r²SCAN+rVV10 relaxation, 4 runs (7 atoms): from 13 s (96 k-points, 2 steps) to 3.1 min (200 k-points, 26 steps) on 16 vCPUs (Intel Xeon), summing to 6.7 min.", "r²SCAN+rVV10 single point with band energies (7 atoms, 288 k-points, bands at 386 k-points): 26 s on 16 vCPUs (Intel Xeon).", "r²SCAN+rVV10 single point with density of states (7 atoms, 108 k-points, 864-point k-mesh for the density of states): 14 s on 16 vCPUs (Intel Xeon).", "r²SCAN+rVV10+SOC single point with density of states (7 atoms, 108 k-points, 864-point k-mesh for the density of states): 2.8 min on 16 vCPUs (Intel Xeon).", "Together these used 3.2 vCPU-hours."]}}